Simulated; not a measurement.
{"formula": "ErPdSb", "space_group": "F-43m", "property": "the elastic constants, and the bulk, shear and Young's moduli", "method": {"name": "small strains, starting from the crystal as relaxed in rev-vdW-DF2", "program": "VASP 6.6.1", "run_in": "rev-vdW-DF2", "as_run": ["VASP strained the relaxed crystal, in rev-vdW-DF2."], "in_general": "The cell is strained slightly along each independent direction, its atoms are relaxed, and the elastic constants are read from the stresses, in the ground state's own method and magnetic order. The moduli are Hill's means for a dense polycrystal at 0 K. They say how a perfect crystal gives at first, and nothing of when it yields or breaks. Our DFT code, VASP or ABINIT gives the forces and stresses, and our own scripts fit the constants to them. Outside our DFT code they also relax the atoms, and they correct VASP's stress for its cutoff.", "caveats": ["Our PAW files hold the 4f electrons of Er in the core, as those of a trivalent ion, so its 4f moments and levels are left out unless a method treats that shell by name."]}, "notes": ["VASP strained the relaxed crystal, in rev-vdW-DF2."], "structure": {"cell": {"a": 6.518}, "sites": [["Er", "4a", 0, 0, 0], ["Pd", "4c", 0.25, 0.25, 0.25], ["Sb", "4b", 0.5, 0.5, 0.5]], "relaxed_in": "rev-vdW-DF2", "starting_structure": "a calculated one from the Materials Project"}, "values": {"bulk_modulus_in_GPa": 97, "shear_modulus_in_GPa": 46, "Young's_modulus_in_GPa": 120}, "notes_on_the_results": {"notes": ["Elastic constants in GPa (atoms relaxed under strains of about 1%): C₁₁ = 152, C₁₂ = 69.5, C₄₄ = 50.0.", "A polycrystal, by Hill's mean: bulk modulus 96.9 GPa, shear modulus 46.2 GPa, Young's modulus 120 GPa, Poisson's ratio 0.29."]}, "run_times": {"this_calculation": ["The learned potential PET-OMat, finite-difference Hessian to precondition DFT's relaxation, 2 runs (3 atoms): 16 s each on 4 vCPUs (AMD EPYC).", "VASP, rev-vdW-DF2 relaxation in a fixed cell for the elastic constants, 2 runs (3 atoms, 16×16×16 k-mesh, 2 steps): 3.2 to 4.8 min each on 16 vCPUs (AMD EPYC).", "Together these used 2.2 vCPU-hours."]}}